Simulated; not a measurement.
{"formula": "Ba3BiO", "space_group": "Pm-3m", "property": "surface energy and work function", "of": {"face": "(2 1 0)", "termination": "half a plane of BaBi, with Ba2O at 1.21 Å beneath it as cut"}, "method": {"name": "r²SCAN+rVV10 on a slab", "program": "dft"}, "notes": ["The cut leaves half of one plane on each side, and a face that ends in a whole plane can have very different values.", "The cut breaks 15.3 Ba–Bi (3.83 Å) and 4.6 Ba–O (2.71 Å) bonds per nm², for the two new faces together.", "The slab is bare and stoichiometric. A learned potential (PET-OMat) chose its cut and starting positions, from which r²SCAN+rVV10 relaxed it, with its middle held.", "The values leave out spin–orbit coupling."], "caution": "Some of these results are doubtful; see the notes after them.", "values": {"surface_energy_J_per_m2": null, "work_function_eV": null}, "structure": {"cell": {"a": 5.412}, "sites": [["Ba", "3c", 0, 0.5, 0.5], ["Bi", "1a", 0, 0, 0], ["O", "1b", 0.5, 0.5, 0.5]], "relaxed_in": "r²SCAN+rVV10", "starting_structure": "a calculated one from the Alexandria database", "slab": {"atoms": 60, "thickness_A": 14.5, "surface_cell": {"a": 10.82, "b": 12.1, "gamma": 90.0}}}, "ground_state": {"method": "r²SCAN+rVV10", "program": "dft", "energy_above_hull_meV_per_atom": 25, "magnetic_order": "none"}, "notes_on_the_results": {"notes": ["Those differ slightly, which adds to the error of any difference between the runs, and can by itself fail a check.", "More than 3.5 Å below the face, neighbouring atoms move 0.6 Å against each other as the slab relaxes, so it may no longer be a piece of this crystal. So its figures are unreliable, and none is given as a value."], "on_the_method": {"known_error": "None applies, since it gives no value."}}, "run_times": {"this_property": ["The learned potential PET-OMat, first guess at the structure, which DFT may not use (5 atoms): 7 s on 4 vCPUs (Intel Xeon).", "The learned potential PET-OMat, screening and relaxations of candidate slabs, 3 runs (at most 112 atoms): from 41 s (1 face) to 3.1 min (7 faces) on 16 vCPUs (AMD EPYC), summing to 5.5 min.", "r²SCAN+rVV10 relaxation in a fixed cell, 4 runs (cell with vacuum): from 18 s (15 atoms, 49 k-points, 5 steps) to 3.8 min (60 atoms, 12 k-points, 7 steps) on 16 vCPUs (AMD EPYC), summing to 5.8 min.", "r²SCAN+rVV10 single point, 5 runs: from 14 s (10 atoms, 600 k-points) to 1.8 min (60 atoms, 25 k-points, cell with vacuum) on 16 vCPUs (AMD EPYC), summing to 3.9 min.", "r²SCAN+rVV10 single point, 2 runs (5 atoms): 24 s (1,200 k-points) and 54 s (1,360 k-points) on 4 vCPUs (AMD EPYC).", "r²SCAN+rVV10 single point (30 atoms, 50 k-points, cell with vacuum): 2.6 min on 16 vCPUs (AMD EPYC).", "Together these used 4.9 vCPU-hours.", "These runs were for 4 cuts of its faces together."]}}